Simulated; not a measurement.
{"formula": "Sr2ScSb2", "space_group": "Ibam", "property": "Mössbauer parameters", "of": {"nucleus": "121Sb"}, "method": {"name": "r²SCAN+rVV10", "program": "dft", "known_error": "In our tests its isomer shifts missed 16 measured ones by 0.5 mm/s on average, and its quadrupole couplings missed 83 measured ones of various elements, three of them Sb's, by 10% in the median."}, "notes": ["The parameters are for atoms at rest. Velocities are for the γ ray of 37.13 keV. The coupling is eQVzz, for the ground level's tabulated quadrupole moment Q of −543 mb (Stone, IAEA, INDC(NDS)-0833, 2021).", "The hyperfine field rests on the calculated magnetic order, leaves out its orbital and dipolar parts, and isn't given as a value. At Sb in Pd₂MnSb it was 15% too large (Phys. Rev. C 13, OSTI 7362589).", "The isomer shift is against InSb, from the density at the nucleus by a straight line that is fitted to the measured shifts of 16 sites. In our tests that line put InSb itself at +0.47 mm/s, and not at zero. How well it ranks similar crystals hasn't been tested.", "Spin–orbit coupling is left out, which can move the gradients at and beside Sb. In our tests it moved some heavy elements' by next to nothing, and Bi's in Bi₂Se₃ by over half.", "The gradients are those of the magnetic state, whose order, uneven filling of the orbitals or slight distortion can give a site a gradient or an asymmetry that the structure's symmetry forbids.", "The remaining notes are on the crystal's structure and ground state.", "r²SCAN+rVV10 can choose the wrong magnetic order, or give one to a crystal that really has none."], "caution": "The crystal's structure or ground state is in some doubt; see the notes after the results.", "values": {"sites": {"Sb": {"isomer_shift_mm_per_s": 1.49, "quadrupole_coupling_mm_per_s": -3.53, "Vzz_1e21_V_per_m2": 8.05, "asymmetry": 0.22, "Vzz_axis": "at 85° to its shortest bond (to Sc)", "contact_hyperfine_field_T": null}}}, "structure": {"cell": {"a": 7.57, "b": 13.658, "c": 6.709}, "sites": [["Sr", "8j", 0.173, 0.3545, 0], ["Sc", "4a", 0, 0, 0.25], ["Sb", "8j", 0.2336, 0.1137, 0]], "relaxed_in": "r²SCAN+rVV10", "starting_structure": "a calculated one from the Alexandria database"}, "ground_state": {"method": "r²SCAN+rVV10", "program": "dft", "energy_above_hull_meV_per_atom": 74, "magnetic_order": "antiferromagnetic"}, "notes_on_the_results": {"notes": ["At Sb the calculation gives a contact hyperfine field of size 5.5 T.", "By Löwdin's projections, Sb's valence shell holds 1.51 s and 4.11 p electrons, of which the p orbital along the axis of Vzz holds 1.36 electrons, and the two across it 1.38 each on average. These counts move charge from anions to cations, so they compare only between sites with like neighbours, and to about 0.03 electron. In our tests an imbalance of under 0.2 electron followed the gradient poorly. In a few test crystals an s electron was worth about −19 mm/s of shift, and a p electron +1.", "The remaining notes are on the crystal's structure and ground state.", "Calculated moments can open a gap as narrow as this crystal's in one that is really a metal, as r²SCAN's do in TaSe₂, though a real gap may also be wider."]}, "run_times": {"this_property": ["r²SCAN+rVV10 single point with electric field gradients (20 atoms, 128 k-points, spin-polarised): 56 s on 16 vCPUs (AMD EPYC).", "r²SCAN+rVV10 single point (20 atoms, 128 k-points, spin-polarised): 74 s on 16 vCPUs (AMD EPYC).", "Together these used 35 vCPU-minutes."]}}